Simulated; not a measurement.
{"formula": "Ba5Ru2O10", "space_group": "P6_3/mmc", "property": "magnetocrystalline anisotropy and orbital moments", "method": {"name": "r²SCAN with spin–orbit coupling, in the projected form, by second variation, without the spins' canting", "program": "dft", "known_error": "On insulators with first-row d³ or high-spin d⁵ ions in our tests, it missed the measured anisotropy by up to 0.35 meV per magnetic atom. On eight of those in the DFT code, second variation missed by up to 0.13 meV, which was half of that crystal's measured value, and gave the wrong sign for one with a tiny anisotropy. r²SCAN has no unique form for spins that can tilt. On 60 random magnets with small cells, in the DFT code but with older PAW data and coarser k-meshes, the spin–orbit part in its multicollinear form, which we trust less, differed from the projected form's by a median of 21%, and had the other sign for 6."}, "notes": ["These values belong to the calculated collinear order, which may well not be the real one, and another order would have others.", "With 4d and 5d ions we have set three insulators against measurements, whose sizes are uncertain by a factor of two or three. For SrRu₂O₆ and NaOsO₃ r²SCAN gave the measured easy axis, but a smaller size, by up to about five times, or fifteen with canting left out. For (NH₄)₂ReF₆, with rubidium standing in for its ammonium, it gave about twice the size that a powder's susceptibility suggests, and the other sign.", "The anisotropy is for 0 K, and includes the dipolar energy. We haven't tested the orbital moments against measurements.", "An element's sites are numbered as they come in the structure.", "The remaining notes are on the crystal's structure and ground state.", "A real form can lie above another if it is made at high pressure or temperature. DFT can also misrank two forms, as r²SCAN puts rutile above anatase, and hcp Co above bcc.", "r²SCAN can choose the wrong magnetic order, or give one to a crystal that really has none."], "caution": "The crystal's structure or ground state is in some doubt; see the notes after the results.", "values": {"anisotropy_constant_MJ_per_m3": -0.23, "anisotropy_energy_meV_per_magnetic_atom": -0.2, "easy_plane_at_right_angles_to": "c", "direction_is_clear_of_the_known_error": false, "orbital_moments_μB": {"spins along c": {"Ru": -0.011, "O3": 0.006}, "spins along a": {"Ru": -0.012, "O3": 0.005}}}, "structure": {"cell": {"a": 5.968, "c": 17.892}, "sites": [["Ba", "2c", "1/3", "2/3", 0.25], ["Ba", "4e", 0, 0, 0.1355], ["Ba", "4f", "1/3", "2/3", 0.0156], ["Ru", "4f", "1/3", "2/3", 0.6733], ["O", "2a", 0, 0, 0], ["O", "6h", 0.813, 0.626, 0.25], ["O", "12k", 0.4878, 0.9756, 0.6165]], "relaxed_in": "r²SCAN", "starting_structure": "a measured one from the Crystallography Open Database"}, "ground_state": {"method": "r²SCAN", "program": "dft", "energy_above_hull_meV_per_atom": 9, "magnetic_order": "antiferromagnetic"}, "notes_on_the_results": {"notes": ["In the calculated order, spins are opposed in all of the Ru–Ru pairs at 2.74 Å. The real crystal's pattern can be another.", "Spin–orbit coupling is added to the collinear state by second variation. In r²SCAN the spin moments within atomic spheres are Ru ±1.44, O3 ±0.19 μB. Without spin–orbit coupling, and on a rough k-mesh, the gap is about 1.3 eV.", "The spins come out lying in the plane at right angles to c. Along c they cost 0.201 meV per magnetic atom more, so K = −0.234 MJ/m³. In our tests on insulators semilocal functionals have missed by as much as this K, so which direction is easiest is in some doubt. The order has less symmetry than the crystal, and this is for the domain whose spins are reversed by the shortest step along [110] and kept by that along a.", "In meV per magnetic atom, the energy along a less that along c is made of −0.181 from spin–orbit coupling in second variation and −0.020 from the dipolar fields between the atoms (without a sample's shape). Half the change in each element's spin–orbit energy is Ba −0.082, Ru −0.131, O +0.017. That splits what two elements cause together equally between them, and would add up to the first part if second order were exact.", "Orbital moments are means over a site's atoms, projected on orthogonalised (Löwdin) atomic orbitals, in second variation, and positive where parallel to the atom's spin.", "The dipolar part is summed over the spin density of the run without spin–orbit coupling. It leaves out each atom's field on itself, taking an atom to be all the points that lie nearest to it. With touching spheres as the atoms, it would be −0.021 meV per magnetic atom, in place of −0.020.", "In its projected form, r²SCAN sees the spin density only along the direction that is being tested, so a tilt of the spins away from that direction has no exchange field. Symmetry lets the spins cant when they lie along some of these directions. The projected form leaves out the energy of that canting, which can exceed the whole anisotropy, and reverse its sign. Second variation in the multicollinear form, which includes canting but can also give an ion a false anisotropy, above all one of spin ½, would make the whole energy along a less that along c −0.200 meV per magnetic atom, in place of −0.201.", "The finest k-mesh has 144 points, with a smearing of 0.05 eV. The directions are compared by their free energies at that smearing. The PAW data and the cutoff, of 594 eV, are the defaults of the DFT code.", "The remaining notes are on the crystal's structure and ground state.", "The crystal lies 9 meV per atom above another structure of this formula, one built by analogy with a form of Ba₅Nb₂O₁₀, in space group C222_1.", "Without a U, the gap in r²SCAN of a compound with moments on an open d shell can be several times too narrow.", "The ground state leaves out spin–orbit coupling, which is strong on Ru, and can change or remove the moments, and with them the order and any gap."]}, "run_times": {"this_property": ["r²SCAN single point (68 atoms, 18 k-points, spin-polarised): 22 s on 16 vCPUs (Intel Xeon).", "NumPy and SciPy, dipolar sum over the spin density: 38 s on 16 vCPUs (Intel Xeon).", "r²SCAN single point with force-theorem magnetic anisotropy, continued from the converged state, 3 runs (68 atoms, 18 k-points, spin-polarised): from 2.8 min to 11 min (144-point k-mesh for the non-self-consistent bands) on 16 vCPUs (Intel Xeon), summing to 21 min.", "Together these used 6.0 vCPU-hours."]}}